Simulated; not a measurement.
{"formula": "Ge(SO4)2", "space_group": "C2/c", "property": "electric field gradients and quadrupole couplings", "method": {"name": "r²SCAN+rVV10", "program": "dft", "known_error": "In our tests on 74 crystals, 83 quadrupole couplings of various elements lay typically 10% from the measured ones, and within 25% four times in five, though small ones can be far off."}, "notes": ["The gradients are for atoms at rest. Vzz is the tensor's principal value of largest size. A coupling is the size of eQVzz/h, for the isotope's tabulated quadrupole moment Q (Stone, IAEA, INDC(NDS)-0833, 2021). A site's number counts its element's sites in the structure's order.", "The remaining notes are on the crystal's structure and ground state.", "The gap in r²SCAN+rVV10 is typically 20 to 30% too narrow, by our tests."], "structure": {"cell": {"a": 12.419, "b": 6.694, "c": 8.568, "beta": 127.56}, "sites": [["Ge", "4e", 0, 0.0124, 0.25], ["S", "8f", 0.0892, 0.2385, 0.5446], ["O", "8f", 0.0532, 0.2194, 0.1474], ["O", "8f", 0.0869, 0.1871, 0.7147], ["O", "8f", 0.1536, 0.0632, 0.511], ["O", "8f", 0.1535, 0.4249, 0.5804]], "relaxed_in": "r²SCAN+rVV10", "starting_structure": "a calculated one from the Alexandria database"}, "values": {"sites": {"Ge": {"Vzz_1e21_V_per_m2": -2.92, "asymmetry": 0.28, "isotope": "73Ge", "quadrupole_coupling_size_MHz": 13.8, "highest_NQR_line_MHz": 2.29}, "S": {"Vzz_1e21_V_per_m2": -5.82, "asymmetry": 0.18, "isotope": "33S", "quadrupole_coupling_size_MHz": 9.76, "highest_NQR_line_MHz": 4.91}, "O1": {"Vzz_1e21_V_per_m2": 13.7, "asymmetry": 0.53, "Vzz_axis": "at 18° to its shortest bond (to S)", "isotope": "17O", "quadrupole_coupling_size_MHz": 8.5, "highest_NQR_line_MHz": 2.43}, "O2": {"Vzz_1e21_V_per_m2": 16.0, "asymmetry": 0.35, "Vzz_axis": "at 13° to its shortest bond (to S)", "isotope": "17O", "quadrupole_coupling_size_MHz": 9.92, "highest_NQR_line_MHz": 2.91}, "O3": {"Vzz_1e21_V_per_m2": 14.4, "asymmetry": 0.61, "Vzz_axis": "at 22° to its shortest bond (to S)", "isotope": "17O", "quadrupole_coupling_size_MHz": 8.88, "highest_NQR_line_MHz": 2.51}, "O4": {"Vzz_1e21_V_per_m2": 11.9, "asymmetry": 0.17, "Vzz_axis": "towards a neighbouring S", "isotope": "17O", "quadrupole_coupling_size_MHz": 7.36, "highest_NQR_line_MHz": 2.2}}}, "ground_state": {"method": "r²SCAN+rVV10", "program": "dft", "energy_above_hull_meV_per_atom": 67, "magnetic_order": "none"}, "notes_on_the_results": {"notes": ["By Löwdin's projections, O1's p orbital along the axis of Vzz holds 1.41 electrons, and the two across it 1.76 each on average; O2's p orbital along the axis of Vzz holds 1.40 electrons, and the two across it 1.79 each on average; O3's p orbital along the axis of Vzz holds 1.39 electrons, and the two across it 1.76 each on average. These counts move charge from anions to cations, so they compare only between sites with like neighbours, and to about 0.03 electron. In our tests such counts followed large changes of a gradient, but not always those of about 10%.", "The remaining notes are on the crystal's structure and ground state.", "The crystal lies 67 meV per atom above another structure of this formula, one from our own calculations in space group P-3, whose strongest bonds, judged by their lengths, form layers."]}, "run_times": {"this_property": ["r²SCAN+rVV10 single point with electric field gradients (22 atoms, 144 k-points): 10 s on 16 vCPUs (AMD EPYC).", "r²SCAN+rVV10 single point (22 atoms, 144 k-points): 15 s on 16 vCPUs (AMD EPYC).", "Together these used 6.7 vCPU-minutes."]}}